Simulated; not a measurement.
{"formula": "BaMn4O8", "space_group": "I4/m", "property": "vacancy", "of": {"defect": "Ba vacancy", "charge": 0}, "method": {"name": "r²SCAN+U (U = 1.7 eV on Mn) supercell, relaxed in a fixed cell", "program": "dft", "known_error": ""}, "notes": ["The remaining notes are on the crystal's structure and ground state.", "r²SCAN+U can choose the wrong magnetic order, or give one to a crystal that really has none."], "caution": "Some of these results are doubtful; see the notes after them.", "structure": {"cell": {"a": 9.622, "c": 3.11}, "sites": [["Ba", "2a", 0, 0, 0], ["Mn", "8h", 0.1516, 0.3361, 0], ["O", "8h", 0.0418, 0.6675, 0], ["O", "8h", 0.3055, 0.6507, 0]], "relaxed_in": "r²SCAN+U (U = 1.7 eV on Mn)", "starting_structure": "a calculated one from the Materials Project"}, "values": {"formation_energy_with_its_atom_put_in_its_element_eV": null, "element_as": null, "change_of_net_moment_muB": null}, "ground_state": {"method": "r²SCAN+U", "program": "dft", "energy_above_hull_meV_per_atom": 56, "magnetic_order": "ferromagnetic"}, "notes_on_the_results": {"notes": ["Another defect let the crystal relax to a form that is 7 meV per atom lower, so the crystal may be unstable, though in a metal so small a gain may come from the sampling of k-points.", "Its energy isn't settled. One Ba lies 6.2 Å away, about as far as the supercell reaches, yet its bond to one Ba, which is 6.2 Å from the defect, goes from 3.11 to 3.38 Å. So the distortion may be that of the defect and its copies together, and a lone one's may differ. In a supercell of 65 atoms that repeats every 9.6 Å, the calculation gave 3.58 eV for the vacancy, against bcc Ba (space group Im-3m). The vacancy is set against the supercell relaxed without it, which lies 0.14 eV under the undistorted crystal. The cell's net moment changed by −2.00 μB. A lone vacancy's energy in this crystal may be very different, so nothing here counts as a value. A learned potential (PET-OMat) finds the crystal itself ready to distort, as DFT does, so DFT started from the undistorted crystal. Other minima weren't looked for, and one may be lower.", "The remaining notes are on the crystal's structure and ground state.", "The crystal's relaxation began in space group C2/m with 13 atoms in the primitive cell, and ended within 0.03 Å of the higher symmetry of space group I4/m.", "Another structure of this formula, one from the Materials Project in space group P-1, lies 23 meV per atom below the crystal.", "The crystal comes out as a metal with its U, which suits insulators: a U favours moments, and an order of charges or orbitals that would open a gap can be missed."]}, "run_times": {"this_property": ["The learned potential PET-OMat, relaxations of a supercell with a vacancy (64 atoms, 1 defect position): 95 s on 16 vCPUs (AMD EPYC).", "r²SCAN+U relaxation in a fixed cell, 2 runs (3×3×3 k-mesh, spin-polarised): 73 s (65 atoms, 9 steps) and 82 s (64 atoms, 10 steps) on 16 vCPUs (AMD EPYC).", "r²SCAN+U single point, 3 runs (spin-polarised): from 98 s (13 atoms, 960 k-points) to 3.8 min (65 atoms, 192 k-points) on 16 vCPUs (AMD EPYC), summing to 8.7 min.", "r²SCAN+U single point (13 atoms, 135 k-points, spin-polarised): 17 s on 4 vCPUs (AMD EPYC).", "Together these used 3.5 vCPU-hours.", "Its runs, timed or not, include those on the perfect crystal, but not any shared ones behind its element's energy."]}}